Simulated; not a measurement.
{"material": "amorphous SiO₂/largely crystalline HfO₂ with an oxide layer of La, at 3.6×10¹⁴ cations/cm²", "family": "thinner and thicker dipole layers between amorphous silica and largely crystalline hafnia", "design": {"dopant": "La", "codopant": null, "share": 50, "cations": 4}, "added_cations_1e14_per_cm2": {"La": 3.63}, "method": "Learned potentials made this structure. NEP89 quenched the two films, and PET-MAD relaxed them, and then, with every mass set to 25 u, melted the middle of the stack at 5000 K, held it at 3200 K for 4.5 ps, cooled it to 1400 K in 9 ps and then to 100 K, and relaxed it. r²SCAN at 500 eV (PAW, Γ point, dipole correction) then relaxed it for up to 12 steps, towards 0.12 eV/Å. Atoms tagged 0 stayed where the potentials put them, and those tagged 2 moved as one body. The undoped stacks' and crystalline oxides' values were calculated beforehand in the DFT code, with the same PAW files. A threshold shift is the vacuum step of a blank, which is the same stack with a layer of HfO₂, less this stack's. The blank's layer has as many cations as this one. What HSE06 adds to the blank is taken from a blank with eight. No cell was tested for whether bonds still join the silica to the hafnia.", "check_against_measurements": "At this dose the method failed its check. With La, Al and Y, mean shifts from the blank were 0.165 V off, where predicting no shift gives 0.166, though the three came out in the measured order. From the stack with no layer, which wasn't the check's zero, they were 0.05 V off. The measured values were interpolated or scaled from other doses, and the other elements and quantities are unchecked at this one. Measured with La alone, in other stacks: −55 mV for each 10¹⁴/cm² (Suarez-Segovia et al., IEEE Electron Device Letters), and −0.35 V from a cap of unknown dose (Sato et al., VLSI Symposium 2008).", "limits": "There is no silicon channel, gate metal or fixed charge, and the layer was put at the interface by hand. The potentials have no explicit long-range electrostatics. PET-MAD's energies favour large dipoles more than r²SCAN's do, so it probably exaggerates differences between layers. The slab's free faces can set its gap. The melt's height is fixed by an assumed volume for each oxide, which the added thickness mostly repeats.", "note": "This is one small glass. Its step scatters from glass to glass by 0.6 to 1.2 V, depending on the layer, so only the mean of many is a prediction. A state's shares are as the DFT code divides it among the atoms, and another division would give other shares.", "zero_of_the_shifts": "The blank only adds HfO₂ to HfO₂, which should shift nothing, yet its vacuum step lies 0.21 ± 0.05 V from that of the stack with no layer, for an unknown cause. So the zero of these shifts is unsure by about that much, and those from the blank were mostly more negative than the measured ones.", "threshold_shift_of_all_cells_V": {"mean": -0.358, "standard_error": 0.069, "cells": 128, "mean_from_the_stack_with_no_layer": -0.145}, "r2SCAN": {"vacuum_step_hafnia_less_silica_eV": -0.874, "slab_gap_eV": 3.95, "highest_filled_state_shares": {"O": 0.94, "Si": 0.0, "Hf": 0.06, "La": 0.0}, "lowest_empty_state_shares": {"O": 0.34, "Si": 0.01, "Hf": 0.45, "La": 0.21}, "threshold_shift_V": -0.658, "largest_force_left_eV_per_angstrom": 0.113, "dopants": {"La": {"effective_coordination_number": 5.8, "oxygen_bond_angstrom": 2.441, "share_of_its_oxygens_on_Si": 0.5, "share_of_its_oxygens_on_Hf": 0.7}}, "Si_O_Si_bridges": 43, "oxygens_on_one_Si": 10, "O_O_bonds": 0}, "structure_from_the_learned_potentials": {"cell_angstrom": [10.5, 10.5, 28.0], "elements": "O O O O O O Si O Si Si Si O O O O O Si Si Si O O O O O O Si Si Si O O O Si O O O O Si O O O O Si O O O O Si Si O O Si Si O O Si O O O O O Si Si Si Si O O O Si O O O Si O O Hf O O Hf Hf Hf O O O Hf O O O O Hf O O O Hf O O Hf O O O O Hf O Hf O O Hf O O O O O O Hf Hf Hf O Hf Hf O O O Hf Hf O Hf O O O Hf O Hf O O O O O O O O Hf Hf O O Hf La O O O O O La La La O", "tags": "0100011001001011101011011001110111101000011011110111000011000001101010102222111211211221221221212221112212222111221111111222111212112121212222111111111111", "positions_angstrom": [[2.609, 7.785, 8.219], [5.003, 4.052, 12.479], [5.663, 5.964, 8.436], [4.306, 8.141, 6.271], [8.296, 1.01, 6.108], [6.028, 6.292, 16.426], [1.772, 1.403, 12.938], [8.242, 5.737, 7.431], [5.286, 4.387, 8.37], [4.624, 6.662, 15.629], [10.488, 8.053, 6.385], [6.395, 3.799, 7.361], [1.74, 2.752, 13.857], [2.153, 3.563, 5.651], [5.147, 4.092, 9.966], [1.736, 1.692, 8.866], [9.594, 4.917, 12.53], [8.825, 5.439, 5.945], [1.337, 8.225, 9.089], [3.838, 4.085, 7.708], [4.065, 1.05, 9.594], [1.22, 7.294, 10.414], [0.274, 1.742, 5.941], [5.885, 6.314, 11.417], [7.525, 8.522, 11.733], [6.728, 1.001, 6.438], [0.624, 3.317, 6.185], [1.762, 6.327, 11.601], [7.784, 6.921, 9.691], [2.499, 0.195, 13.768], [6.477, 1.127, 8.066], [5.476, 0.388, 9.163], [10.214, 2.381, 18.207], [6.23, 10.471, 10.522], [2.356, 1.292, 11.416], [6.797, 8.0, 7.455], [9.518, 1.892, 11.648], [1.538, 8.068, 5.867], [9.853, 0.628, 8.136], [2.889, 5.972, 6.196], [6.051, 10.086, 6.014], [5.318, 4.318, 14.043], [10.005, 2.316, 10.131], [4.785, 4.361, 5.291], [1.779, 9.738, 9.657], [0.14, 1.217, 12.627], [2.502, 0.721, 9.907], [0.212, 2.124, 8.685], [9.567, 6.902, 5.647], [9.126, 3.359, 12.277], [7.149, 10.142, 11.832], [7.398, 6.959, 11.258], [9.976, 4.324, 5.615], [4.895, 9.647, 8.336], [7.15, 6.618, 8.248], [6.222, 2.207, 5.454], [0.593, 5.155, 11.852], [8.878, 9.113, 17.82], [7.487, 4.775, 5.182], [0.604, 3.731, 7.74], [3.409, 4.463, 6.174], [5.507, 8.925, 7.017], [6.265, 3.812, 5.74], [4.799, 5.08, 11.239], [3.236, 5.64, 11.232], [0.049, 7.833, 8.037], [8.485, 5.996, 12.012], [2.859, 7.511, 6.636], [4.545, 3.16, 14.905], [9.984, 9.557, 6.036], [8.361, 0.754, 11.656], [9.77, 0.587, 6.529], [8.829, 3.617, 20.804], [1.836, 8.868, 20.811], [7.08, 10.282, 21.289], [3.58, 1.222, 22.818], [0.202, 0.01, 19.158], [8.334, 9.35, 15.928], [1.711, 3.8, 18.731], [5.331, 2.369, 22.392], [3.868, 10.273, 19.167], [6.308, 9.358, 16.539], [3.585, 8.913, 22.769], [2.07, 0.267, 18.342], [6.79, 7.515, 18.881], [1.833, 6.146, 21.001], [7.082, 6.472, 22.813], [0.014, 4.795, 19.191], [7.081, 5.032, 21.288], [1.832, 3.618, 20.807], [8.85, 3.802, 16.384], [5.334, 3.615, 20.805], [3.581, 10.281, 21.292], [7.016, 4.944, 19.194], [8.831, 8.866, 20.807], [8.76, 4.026, 18.382], [0.083, 6.472, 22.816], [5.33, 0.894, 21.004], [7.082, 1.223, 22.814], [8.495, 0.878, 16.617], [8.211, 5.598, 15.524], [2.151, 9.099, 17.214], [8.83, 2.369, 22.389], [3.583, 3.664, 22.763], [1.238, 6.838, 16.033], [1.834, 7.617, 22.393], [1.832, 0.896, 21.003], [0.081, 1.224, 22.816], [3.583, 6.47, 22.814], [3.238, 5.128, 19.113], [6.842, 4.608, 14.409], [2.98, 2.211, 18.702], [0.082, 10.283, 21.292], [3.582, 5.032, 21.287], [8.964, 7.442, 18.896], [6.882, 0.02, 19.185], [5.544, 1.983, 18.879], [3.62, 2.642, 16.612], [7.488, 2.38, 18.732], [1.873, 3.814, 16.71], [4.166, 8.145, 15.194], [5.332, 7.618, 22.389], [1.832, 2.369, 22.391], [0.081, 8.914, 22.767], [5.28, 5.753, 18.342], [4.98, 1.183, 17.108], [8.446, 7.544, 15.15], [8.832, 0.893, 21.001], [2.133, 7.22, 17.804], [5.33, 8.866, 20.804], [5.581, 9.009, 18.471], [8.721, 6.02, 17.522], [5.332, 6.144, 20.999], [0.435, 7.37, 18.82], [7.079, 8.915, 22.764], [6.46, 10.334, 13.286], [7.082, 3.666, 22.765], [2.144, 1.145, 16.508], [0.079, 3.665, 22.762], [0.081, 5.033, 21.289], [8.832, 7.618, 22.392], [8.832, 6.145, 21.001], [4.178, 7.547, 18.463], [8.843, 0.74, 18.529], [10.359, 2.004, 15.686], [4.458, 5.718, 14.289], [3.58, 5.934, 16.654], [1.848, 7.031, 13.057], [9.787, 5.118, 14.145], [5.033, 3.669, 17.829], [1.397, 8.808, 14.75], [1.864, 5.123, 14.625], [4.884, 10.329, 14.914], [10.048, 10.059, 15.086]]}, "structure_after_r2SCAN": {"cell_angstrom": [10.5, 10.5, 28.0], "elements": "O O O O O O Si O Si Si Si O O O O O Si Si Si O O O O O O Si Si Si O O O Si O O O O Si O O O O Si O O O O Si Si O O Si Si O O Si O O O O O Si Si Si Si O O O Si O O O Si O O Hf O O Hf Hf Hf O O O Hf O O O O Hf O O O Hf O O Hf O O O O Hf O Hf O O Hf O O O O O O Hf Hf Hf O Hf Hf O O O Hf Hf O Hf O O O Hf O Hf O O O O O O O O Hf Hf O O Hf La O O O O O La La La O", "tags": "0100011001001011101011011001110111101000011011110111000011000001101010102222111211211221221221212221112212222111221111111222111212112121212222111111111111", "positions_angstrom": [[2.609, 7.785, 8.219], [4.837, 3.862, 12.285], [5.663, 5.964, 8.436], [4.306, 8.141, 6.271], [8.296, 1.01, 6.108], [5.699, 6.19, 16.115], [1.794, 1.385, 12.856], [8.242, 5.737, 7.431], [5.286, 4.387, 8.37], [4.332, 6.567, 15.276], [10.488, 8.053, 6.385], [6.395, 3.799, 7.361], [1.914, 2.634, 13.897], [2.153, 3.563, 5.651], [5.147, 4.037, 9.919], [1.783, 1.622, 8.712], [9.49, 4.821, 12.395], [8.825, 5.439, 5.945], [1.327, 8.225, 9.071], [3.838, 4.085, 7.708], [4.086, 1.03, 9.613], [1.135, 7.234, 10.324], [0.274, 1.742, 5.941], [5.801, 6.243, 11.367], [7.49, 8.434, 11.667], [6.728, 1.001, 6.438], [0.624, 3.317, 6.185], [1.676, 6.264, 11.491], [7.778, 6.89, 9.677], [2.47, 0.081, 13.542], [6.477, 1.127, 8.066], [5.496, 0.372, 9.184], [9.813, 2.314, 17.853], [6.223, 10.457, 10.579], [2.285, 1.38, 11.304], [6.797, 8.0, 7.455], [9.529, 1.857, 11.535], [1.538, 8.068, 5.867], [9.853, 0.628, 8.136], [2.889, 5.972, 6.196], [6.051, 10.086, 6.014], [5.125, 4.134, 13.847], [10.107, 2.306, 10.08], [4.785, 4.361, 5.291], [1.777, 9.723, 9.667], [0.14, 1.35, 12.619], [2.508, 0.716, 9.843], [0.263, 2.114, 8.624], [9.567, 6.902, 5.647], [8.976, 3.286, 12.104], [7.26, 10.053, 11.793], [7.314, 6.877, 11.218], [9.976, 4.324, 5.615], [4.895, 9.647, 8.336], [7.15, 6.618, 8.248], [6.222, 2.207, 5.454], [0.51, 5.063, 11.753], [8.481, 9.087, 17.286], [7.487, 4.775, 5.182], [0.604, 3.731, 7.74], [3.409, 4.463, 6.174], [5.507, 8.925, 7.017], [6.265, 3.812, 5.74], [4.703, 5.01, 11.166], [3.148, 5.588, 11.104], [0.049, 7.833, 8.037], [8.401, 5.915, 11.935], [2.859, 7.511, 6.636], [4.492, 2.904, 14.671], [9.984, 9.557, 6.036], [8.479, 0.623, 11.499], [9.77, 0.587, 6.529], [8.39, 3.564, 20.375], [1.397, 8.815, 20.382], [6.64, 10.228, 20.86], [3.14, 1.169, 22.389], [-0.271, -0.085, 18.75], [7.972, 9.351, 15.308], [1.186, 3.58, 18.316], [4.892, 2.316, 21.963], [3.48, 10.213, 18.77], [5.97, 9.251, 16.166], [3.146, 8.86, 22.34], [1.62, 0.116, 17.988], [6.443, 7.49, 18.568], [1.393, 6.093, 20.572], [6.643, 6.419, 22.384], [-0.392, 4.73, 18.782], [6.642, 4.978, 20.859], [1.393, 3.565, 20.378], [8.44, 3.724, 16.075], [4.895, 3.562, 20.376], [3.141, 10.228, 20.863], [6.542, 4.842, 18.764], [8.392, 8.812, 20.378], [8.311, 3.954, 18.049], [-0.356, 6.419, 22.386], [4.891, 0.841, 20.574], [6.642, 1.17, 22.385], [8.105, 0.85, 16.138], [7.919, 5.564, 15.251], [1.82, 8.916, 16.976], [8.391, 2.316, 21.96], [3.143, 3.61, 22.334], [0.835, 6.754, 15.836], [1.394, 7.564, 21.964], [1.392, 0.842, 20.574], [-0.358, 1.17, 22.387], [3.144, 6.417, 22.385], [2.721, 5.042, 18.669], [6.646, 4.53, 14.104], [2.536, 2.054, 18.224], [-0.358, 10.229, 20.863], [3.142, 4.978, 20.858], [8.54, 7.5, 18.463], [6.443, -0.072, 18.75], [5.05, 1.83, 18.4], [3.083, 2.425, 16.07], [7.016, 2.277, 18.278], [1.451, 3.697, 16.331], [3.899, 8.039, 14.811], [4.893, 7.565, 21.96], [1.392, 2.315, 21.962], [-0.359, 8.861, 22.338], [4.789, 5.541, 17.94], [4.458, 0.994, 16.651], [8.155, 7.476, 14.746], [8.392, 0.84, 20.572], [1.712, 7.024, 17.614], [4.89, 8.813, 20.375], [5.17, 8.863, 18.09], [8.331, 5.954, 17.213], [4.893, 6.09, 20.57], [0.003, 7.339, 18.546], [6.64, 8.861, 22.335], [6.798, 10.2, 13.356], [6.642, 3.612, 22.336], [1.544, 0.931, 16.14], [-0.361, 3.612, 22.333], [-0.358, 4.98, 20.86], [8.393, 7.565, 21.963], [8.393, 6.092, 20.572], [3.792, 7.388, 18.132], [8.377, 0.641, 18.058], [9.919, 2.015, 15.299], [4.221, 5.528, 14.003], [3.227, 5.859, 16.259], [1.706, 7.02, 12.909], [9.636, 4.947, 14.008], [4.504, 3.51, 17.38], [1.16, 8.81, 14.637], [1.6, 5.137, 14.438], [4.735, 10.24, 14.571], [9.754, 9.995, 14.651]]}, "run_times": ["melt and quench of 2 cells with the learned potential PET-MAD, 64 runs (154 atoms): 1,943 to 4,357 s each on 4 vCPUs (AMD EPYC, Intel Xeon).", "r²SCAN relaxation, 128 runs (154 atoms): 103 to 865 s each on 16 vCPUs (AMD EPYC, Intel Xeon).", "HSE06 single point, 4 runs (154 atoms): 361 to 417 s each on 16 vCPUs (AMD EPYC)."]}